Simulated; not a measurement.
{"material": "amorphous Sn₅₁Ga₃₉Zn₁₀ oxide", "nominal_atomic_percent": {"Ga": 14.42, "O": 63.03, "Sn": 18.85, "Zn": 3.7}, "how_its_cells_were_made": "The learned potential PET-MAD-S 1.6 cooled 6 melts of about 98 atoms (starting temperature 3000 to 3500 K) at 66 to 230 K/ps, with its pressure corrected to DFT's, to 45% of their starting temperature, and then to 300 K in a few ps. VASP, in r²SCAN+rVV10 without spin, then relaxed each glass's atoms and volume at 0 K. Springs kept the hot anions from pairing. So fast a quench leaves more disorder than a real glass has, and the composition may really crystallise or unmix.", "cell": "Number 5 of 6. One cell's values scatter about the glass's.", "atoms_in_the_cell": {"Ga": 14, "O": 62, "Sn": 19, "Zn": 3}, "structure": {"method": "A learned potential's quench, last relaxed in r²SCAN+rVV10 by our DFT code.", "cubic_cell_side_angstrom": 10.496, "positions_angstrom": {"Ga": [[0.75, 3.04, 9.21], [5.15, 2.71, 5.92], [10.41, 6.29, 10.48], [9.87, 2.33, 4.87], [4.54, 5.59, 1.39], [3.2, 3.8, 3.83], [3.05, 5.96, 5.86], [3.73, 8.74, 3.13], [2.17, 2.95, 6.7], [5.61, 5.36, 7.77], [9.2, 0.4, 9.62], [7.87, 7.96, 3.26], [4.39, 2.89, 10.08], [8.75, 4.76, 2.86]], "O": [[4.55, 1.84, 1.24], [10.11, 3.29, 2.89], [8.39, 3.92, 1.17], [8.62, 6.43, 10.11], [4.34, 7.28, 2.09], [10.41, 5.9, 1.95], [0.13, 8.17, 0.4], [7.81, 1.38, 8.89], [4.82, 1.51, 8.88], [6.32, 7.1, 7.54], [4.3, 9.36, 4.8], [3.33, 4.1, 5.64], [7.1, 7.35, 5.06], [5.98, 9.91, 10.17], [0.02, 9.96, 8.84], [9.14, 6.24, 7.34], [3.6, 1.66, 6.45], [7.26, 9.7, 3.6], [0.82, 3.32, 5.48], [5.67, 3.99, 0.74], [2.09, 9.36, 7.6], [9.34, 1.17, 6.4], [1.45, 1.55, 7.84], [2.69, 10.28, 10.17], [7.25, 1.64, 2.09], [10.06, 1.96, 10.25], [1.11, 6.72, 9.01], [1.3, 0.24, 5.13], [7.06, 4.29, 8.54], [6.97, 9.54, 6.49], [2.32, 2.81, 2.54], [9.86, 3.62, 8.0], [8.07, 9.13, 8.8], [0.49, 4.47, 10.43], [0.64, 0.62, 1.7], [4.53, 6.71, 4.97], [8.69, 3.6, 5.68], [5.87, 4.47, 6.11], [6.51, 1.76, 6.69], [9.59, 5.6, 4.42], [5.7, 6.34, 10.48], [7.14, 3.85, 3.69], [1.83, 4.23, 8.02], [2.06, 5.28, 3.36], [2.46, 2.51, 10.24], [4.71, 9.62, 7.66], [1.87, 8.25, 3.43], [3.82, 6.38, 7.47], [3.37, 7.68, 9.9], [4.73, 4.69, 3.07], [9.5, 0.89, 3.71], [4.82, 9.69, 1.87], [2.92, 5.14, 0.64], [7.43, 6.18, 2.78], [7.17, 8.3, 1.39], [4.4, 4.36, 8.89], [9.77, 8.35, 3.37], [9.62, 8.98, 6.08], [4.65, 2.3, 4.13], [2.74, 0.02, 2.97], [8.66, 10.49, 0.85], [1.26, 6.32, 5.74]], "Sn": [[0.64, 9.96, 3.36], [0.38, 10.35, 6.89], [9.35, 1.81, 1.68], [8.23, 7.93, 7.13], [6.39, 0.09, 8.27], [7.31, 5.0, 10.41], [0.6, 6.74, 3.75], [2.63, 1.12, 1.28], [3.24, 0.45, 8.25], [5.33, 8.29, 6.13], [10.2, 4.94, 6.33], [5.07, 8.25, 0.38], [2.85, 5.69, 9.12], [5.8, 2.91, 2.5], [6.75, 10.26, 1.69], [1.54, 8.67, 9.54], [6.25, 5.58, 4.41], [8.11, 2.8, 7.44], [1.27, 4.33, 1.74]], "Zn": [[8.25, 10.35, 5.14], [8.6, 8.36, 0.07], [3.34, 0.57, 4.79]]}}, "density": {"method": "The volume that VASP's r²SCAN+rVV10 gave after the learned potential's quench.", "known_error": "It was 4% from the measured density (root mean square) in 45 oxide glasses and dense films.", "g_per_cm3": 6.35}, "thermal_conductivity": {"method": "Calculated by the harmonic theory of Allen and Feldman, in r²SCAN+rVV10 without spin, by our plane-wave PAW DFT code. That relaxed the cell's atoms again at its volume, to 0.003 eV/Å, and found its force constants by perturbation theory, at 500 eV and Γ. They were interpolated to 4×4×4 wavevectors, with the long-ranged forces of the Born charges. A mode's diffusivity sums its couplings to the others by the heat flux, and we gave that sum's delta function a Gaussian's standard deviation of 1.2 meV, which is four spacings of the lower half of the modes. The modes have Bose–Einstein statistics, and the structure is frozen at every temperature. Anharmonicity, the long free paths of sound waves, any electrons' heat and a film's interfaces are left out.", "known_error": "It usually reads low, and it failed its check on films. For about 55 bulk oxide glasses at room temperature, it gave a median 0.8 of the measured value, and 0.65 to 1.1 for eight in ten. About a quarter of those were measured as diffusivities, which we multiplied by our own heat capacities. For 19 oxide and nitride films the median was 0.8 too, but that range was 0.5 to 1.6, and it predicted the changes between one laboratory's films no better than assuming none. In–Zn and In–Ga–Zn oxides read 0.45 to 0.75, and no oxide of Hf or Zr could be checked. Other temperatures are nearly unchecked, and the cold values can be much lower still, as Si₃N₄'s was at 100 K.", "at_300_k_w_per_m_k": 0.887, "along_x_y_and_z_at_300_k_w_per_m_k": [0.879, 0.939, 0.844], "by_temperature_w_per_m_k": {"100 K": 0.451, "150 K": 0.619, "200 K": 0.74, "250 K": 0.826, "300 K": 0.887, "400 K": 0.962, "500 K": 1.0, "600 K": 1.03}}, "dielectric_response": {"method": "Perturbation theory in r²SCAN+rVV10 by our DFT code, on a shifted 2×2×2 mesh, with the ions' part from the harmonic modes at Γ. One soft mode can dominate that part in a cell.", "known_error": "These weren't themselves checked against measurements. In 356 oxide cells both constants were a median 2% above those of a method in VASP, whose static constant erred by about 25% against measured oxides. That one was 1.6 to 1.8 times too high for five of nine films with much La or Zr, and only 0.4 to 0.6 of the four highest measured constants, those of Nb₂O₅, SrTa₂O₆, LaLuO₃ and a bismuth borate.", "electronic_dielectric_constant": 4.16, "static_dielectric_constant": 13.5, "mean_born_charges_e": {"Ga": 3.1, "O": -2.07, "Sn": 4.12, "Zn": 2.27}}, "notes_on_the_results": {"remarks": ["1 of the 6 melts showed Bragg peaks at first, and ended amorphous only when cooled again, faster."]}, "run_times": ["r²SCAN+rVV10 relaxation, perturbation theory with a field and Allen–Feldman sums in our DFT code (98 atoms): 578 s on 16 vCPUs (AMD EPYC)."]}